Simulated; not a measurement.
{"formula": "La3Si2O8Cl", "space_group": "C2/c", "property": "elastic stiffness", "method": {"name": "r²SCAN, from the stresses under strains of about 1% with the atoms relaxed, at 0 K", "program": "dft", "known_error": "In our tests of r²SCAN on semiconductors and insulators without moments, the bulk modulus was typically 6% from the measured one (167 crystals), and the shear modulus 4%, mostly too high (57)."}, "notes": ["The constants are the independent ones, in Voigt's notation, with x along a and y in the plane of a and b.", "The first three moduli are a polycrystal's, as Hill's means of Reuss's and Voigt's bounds, and they give the sound speeds and the Debye temperature. The hydrostatic bulk modulus is a single crystal's, in the limit of zero pressure. The minimum conductivity is Cahill's estimate of what vibrations alone would carry in the same solid fully disordered, at high temperature, and isn't the crystal's.", "An elastically stable crystal can still have unstable vibrations.", "The remaining notes are on the crystal's structure and ground state.", "The gap in r²SCAN is typically 20 to 30% too narrow, by our tests."], "structure": {"cell": {"a": 14.547, "b": 6.53, "c": 8.855, "beta": 98.39}, "sites": [["La", "4e", 0, 0.0676, 0.25], ["La", "8f", 0.1849, 0.3963, 0.67], ["Si", "8f", 0.1583, 0.0557, 0.0265], ["O", "8f", 0.0789, 0.1209, 0.5323], ["O", "8f", 0.145, 0.2354, 0.1467], ["O", "8f", 0.1545, 0.1175, 0.8486], ["O", "8f", 0.2412, 0.4435, 0.4187], ["Cl", "4e", 0, 0.5257, 0.25]], "relaxed_in": "r²SCAN", "starting_structure": "a measured one from the Crystallography Open Database"}, "values": {"bulk_modulus_GPa": 108, "shear_modulus_GPa": 44.9, "young_modulus_GPa": 118, "poisson_ratio": 0.32, "elastically_stable": true, "elastic_constants_GPa": {"C11": 147, "C12": 72.7, "C13": 90.1, "C22": 182, "C23": 77.0, "C33": 186, "C44": 46.8, "C55": 47.1, "C66": 43.8, "C15": -20.7, "C25": -5.6, "C35": -7.7, "C46": -0.2}, "density_g_per_cm3": 5.08, "hydrostatic_bulk_modulus_GPa": 106, "bulk_modulus_bounds_GPa": [106, 110], "shear_modulus_bounds_GPa": [43.9, 45.9], "universal_anisotropy_index": 0.26, "bulk_over_shear_modulus": 2.41, "young_moduli_along_x_y_z_GPa": [89.3, 138, 123], "linear_compressibilities_along_x_y_z_per_TPa": [4.42, 2.91, 2.15], "longitudinal_sound_speed_km_per_s": 5.75, "transverse_sound_speed_km_per_s": 2.97, "mean_sound_speed_km_per_s": 3.33, "debye_temperature_K": 403, "minimum_lattice_thermal_conductivity_W_per_m_K": 1.1}, "ground_state": {"method": "r²SCAN", "program": "dft", "energy_above_hull_meV_per_atom": 0, "magnetic_order": "none"}, "run_times": {"this_property": ["r²SCAN relaxation in a fixed cell for the elastic constants, 9 runs (28 atoms, 50 k-points): from 20 s (2 steps) to 97 s (6 steps) on 16 vCPUs, summing to 7.3 min."]}}